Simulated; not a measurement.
{"material": "amorphous Hf₇₀Al₃₀ oxynitride with 50% N", "nominal_atomic_percent": {"Al": 12.1, "Hf": 28.23, "N": 29.84, "O": 29.84}, "how_its_cells_were_made": "The learned potential PET-MAD-S 1.6 cooled 6 melts of about 101 atoms (starting temperature 4300 to 4400 K) at 94 to 98 K/ps, with its pressure corrected to DFT's, to 45% of their starting temperature, and then to 300 K in a few ps. VASP, in r²SCAN+rVV10 without spin, then relaxed each glass's atoms and volume at 0 K. Springs kept the hot anions from pairing. So fast a quench leaves more disorder than a real glass has, and the composition may really crystallise or unmix.", "cell": "Number 4 of 6. One cell's values scatter about the glass's.", "atoms_in_the_cell": {"Al": 12, "Hf": 28, "N": 30, "O": 29}, "structure": {"method": "A learned potential's quench, last relaxed in r²SCAN+rVV10 by our DFT code.", "cubic_cell_side_angstrom": 10.607, "positions_angstrom": {"Al": [[8.24, 10.24, 6.69], [3.46, 9.92, 6.95], [0.93, 9.73, 5.41], [5.66, 10.36, 8.45], [3.9, 9.6, 3.65], [6.95, 5.87, 0.92], [5.19, 2.91, 0.07], [5.18, 1.48, 2.95], [10.27, 7.54, 3.32], [10.32, 4.76, 4.8], [1.85, 4.99, 10.29], [0.68, 7.75, 0.18]], "Hf": [[0.12, 2.72, 7.24], [4.79, 5.41, 9.47], [4.02, 7.06, 1.65], [0.48, 10.22, 8.35], [3.54, 8.16, 9.25], [2.19, 5.23, 7.29], [8.09, 1.97, 8.96], [9.4, 7.65, 6.16], [5.38, 7.45, 6.16], [7.95, 1.98, 1.53], [2.21, 6.55, 4.56], [0.17, 1.54, 2.93], [3.09, 2.19, 8.17], [2.5, 1.68, 5.02], [7.36, 9.83, 3.57], [4.48, 4.27, 5.24], [9.5, 5.11, 9.21], [2.97, 0.3, 0.96], [7.5, 4.94, 6.77], [9.59, 9.85, 1.02], [7.3, 6.47, 3.75], [2.92, 3.67, 2.18], [0.35, 2.1, 10.4], [10.03, 4.64, 1.56], [5.82, 1.26, 5.84], [6.03, 9.39, 0.63], [8.21, 2.88, 4.49], [7.28, 7.53, 8.62]], "N": [[3.28, 5.32, 0.9], [8.71, 7.95, 4.14], [4.13, 2.12, 1.39], [1.21, 3.54, 1.05], [8.48, 5.0, 4.89], [9.34, 3.12, 2.78], [1.07, 3.87, 8.74], [8.82, 6.36, 7.67], [4.82, 8.83, 7.61], [7.57, 8.48, 6.72], [10.37, 9.05, 9.84], [8.65, 3.6, 7.8], [1.54, 1.21, 6.9], [2.91, 6.23, 8.98], [10.1, 9.58, 6.64], [8.96, 0.46, 2.73], [0.79, 0.58, 1.23], [5.99, 6.09, 7.84], [4.35, 2.45, 4.36], [9.14, 3.51, 0.02], [3.52, 6.39, 6.05], [4.3, 3.46, 9.18], [5.22, 7.42, 10.46], [0.28, 5.98, 10.56], [7.06, 0.74, 7.64], [10.03, 1.37, 8.56], [0.7, 5.71, 6.01], [5.43, 10.6, 4.25], [2.96, 3.51, 6.44], [4.38, 0.87, 7.26]], "O": [[6.02, 4.51, 0.34], [7.96, 6.28, 10.13], [0.73, 0.51, 4.46], [2.97, 0.41, 3.03], [0.73, 8.13, 4.65], [6.94, 9.42, 9.46], [8.3, 5.74, 2.08], [7.72, 8.85, 1.63], [5.85, 6.42, 2.25], [2.81, 9.8, 5.33], [6.72, 2.59, 3.11], [6.63, 1.99, 10.42], [4.51, 10.29, 9.99], [2.23, 9.23, 8.02], [0.28, 5.79, 3.33], [6.03, 5.68, 5.2], [8.88, 0.88, 0.06], [2.14, 1.15, 9.72], [6.4, 0.41, 1.91], [0.06, 8.23, 1.81], [3.35, 5.06, 3.69], [3.25, 7.88, 3.44], [6.07, 8.11, 4.33], [4.36, 9.31, 1.82], [7.88, 0.68, 5.19], [2.42, 8.31, 0.36], [6.46, 3.23, 5.86], [10.16, 3.0, 5.3], [1.64, 2.9, 3.67]]}}, "density": {"method": "The volume that VASP's r²SCAN+rVV10 gave after the learned potential's quench.", "known_error": "It was 4% from the measured density (root mean square) in 45 oxide glasses and dense films.", "g_per_cm3": 8.63}, "thermal_conductivity": {"method": "Calculated by the harmonic theory of Allen and Feldman, in r²SCAN+rVV10 without spin, by our plane-wave PAW DFT code. That relaxed the cell's atoms again at its volume, to 0.003 eV/Å, and found its force constants by perturbation theory, at 500 eV and Γ. They were interpolated to 4×4×4 wavevectors, with the long-ranged forces of the Born charges. A mode's diffusivity sums its couplings to the others by the heat flux, and we gave that sum's delta function a Gaussian's standard deviation of 1.3 meV, which is four spacings of the lower half of the modes. The modes have Bose–Einstein statistics, and the structure is frozen at every temperature. Anharmonicity, the long free paths of sound waves, any electrons' heat and a film's interfaces are left out.", "known_error": "It usually reads low, and it failed its check on films. For about 55 bulk oxide glasses at room temperature, it gave a median 0.8 of the measured value, and 0.65 to 1.1 for eight in ten. About a quarter of those were measured as diffusivities, which we multiplied by our own heat capacities. For 19 oxide and nitride films the median was 0.8 too, but that range was 0.5 to 1.6, and it predicted the changes between one laboratory's films no better than assuming none. In–Zn and In–Ga–Zn oxides read 0.45 to 0.75, and no oxide of Hf or Zr could be checked. Other temperatures are nearly unchecked, and the cold values can be much lower still, as Si₃N₄'s was at 100 K.", "cautions": ["Some of these results are doubtful; see the notes after them."], "at_300_k_w_per_m_k": 0.807, "along_x_y_and_z_at_300_k_w_per_m_k": [0.827, 0.751, 0.842], "by_temperature_w_per_m_k": {"100 K": 0.37, "150 K": 0.519, "200 K": 0.642, "250 K": 0.736, "300 K": 0.807, "400 K": 0.897, "500 K": 0.949, "600 K": 0.98}, "notes_on_the_results": {"cautions": ["In this cell, the Bragg reflections are near or over our limit for a glass, so there may be some crystalline order."]}}, "dielectric_response": {"method": "Perturbation theory in r²SCAN+rVV10 by our DFT code, on a shifted 2×2×2 mesh, with the ions' part from the harmonic modes at Γ. One soft mode can dominate that part in a cell.", "known_error": "These weren't themselves checked against measurements. In 356 oxide cells both constants were a median 2% above those of a method in VASP, whose static constant erred by about 25% against measured oxides. That one was 1.6 to 1.8 times too high for five of nine films with much La or Zr, and only 0.4 to 0.6 of the four highest measured constants, those of Nb₂O₅, SrTa₂O₆, LaLuO₃ and a bismuth borate.", "electronic_dielectric_constant": 5.51, "static_dielectric_constant": 25.6, "mean_born_charges_e": {"Al": 3.04, "Hf": 4.72, "N": -3.13, "O": -2.58}}, "run_times": ["r²SCAN+rVV10 relaxation, perturbation theory with a field and Allen–Feldman sums in our DFT code (99 atoms): 798 s on 16 vCPUs (AMD EPYC)."]}